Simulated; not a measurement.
{"formula": "FeRu4Ir4", "space_group": "I4/mmm", "property": "relaxed structure and formation energy", "method": {"name": "r²SCAN", "program": "dft", "known_error": "On magnetic metals in our tests, it missed measured formation enthalpies by 0.08 eV per atom and volumes by 2% on average. Its competing phases and elements may have used any of our builds. Put on one zero, their energies agreed within 0.13 meV per atom in nine of ten, but about one magnetic run in fifty ended in another state."}, "notes": ["A learned potential took the relaxation's first steps, and DFT finished it. No distortion of lower symmetry was looked for, except any that an order of spins or orbitals brings, so the crystal may be unstable against one.", "The values with spin–orbit coupling rest on a further run, with no atom moved and the spins started along c. All the others leave it out.", "The hull is built from a list of measured and predicted phases of these elements, in the same method. Most of those were relaxed by a learned potential and then loosely by DFT, which in a few left the potential's cell as it was.", "In our tests the cohesive energies of 22 transition metals missed by 0.4 eV per atom on average, and a compound carries its elements' errors in proportion.", "The states at the Fermi level are averaged over about 0.1 eV.", "The formation energy is relative to ferromagnetic bcc Fe, hcp Ru and fcc Ir.", "Our list of phases has no other structure of this formula, so none was compared.", "r²SCAN puts the magnetic metals Cr, Fe and Co too low in energy beside many of their compounds, so one that has been made can seem unstable, most of all where that element is among its competing phases. In our tests, the formation energies of CoSb, Co₂P, Zr₂Co, HfCo₂, FeGe, FeSi and Cr₃Si lay about 0.1 to 0.2 eV per atom above measured ones, but those of Pt's alloys with Cr or Fe (CrPt₃, FePt, FePt₃ and Fe₃Pt) lay about as far below.", "r²SCAN can give a metal moments that are too large, or that the real one lacks, and can choose the wrong order."], "structure": {"cell": {"a": 8.064, "c": 3.795}, "sites": [["Fe", "2a", 0, 0, 0], ["Ru", "8i", 0.338, 0, 0], ["Ir", "8h", 0.3324, 0.3324, 0]], "relaxed_in": "r²SCAN", "before_relaxation": {"source": "a calculated one from the Alexandria database", "space_group": "I4/mmm", "cell": {"a": 8.125, "c": 3.812}, "sites": [["Fe", "2a", 0, 0, 0], ["Ru", "8i", 0.3364, 0, 0], ["Ir", "8h", 0.3339, 0.3339, 0]]}}, "values": {"formation_energy_eV_per_atom": -0.004, "energy_above_hull_meV_per_atom": 83, "cohesive_energy_eV_per_atom": 6.49, "band_gap_eV": 0.0, "states_at_fermi_level_per_eV_per_atom": 0.97, "unenhanced_sommerfeld_coefficient_mJ_per_K2_per_mol_of_atoms": 2.29, "density_g_per_cm3": 16.54, "volume_Å3_per_atom": 13.71, "magnetic_order": "ferromagnetic", "kind_of_order_is_decided_in_this_method": true, "net_moment_μB_per_formula_unit": 1.94, "formation_energy_with_spin_orbit_eV_per_atom": -0.014, "band_gap_with_spin_orbit_eV": 0.0, "states_at_fermi_level_with_spin_orbit_per_eV_per_atom": 0.94, "dimensions_of_bonding": 3, "is_polar": false, "nearest_neighbours_Å": {"Ru–Ru": 2.61, "Ir–Ir": 2.67, "Fe–Ir": 2.69}, "neighbours": {"Fe": "8 Ir at 2.69 Å and 4 Ru at 2.73 Å [cuboctahedron]", "Ru": "5 Ru (1 at 2.61 and 4 at 2.65 Å), 6 Ir (2 at 2.68 and 4 at 2.70 Å) and 1 Fe at 2.73 Å [cuboctahedron]", "Ir": "4 Ir (2 at 2.67 and 2 at 2.70 Å), 6 Ru (2 at 2.68 and 4 at 2.70 Å) and 2 Fe at 2.69 Å [cuboctahedron]"}, "shortest_distances_of_other_pairs_Å": {"Fe–Fe": 3.79}, "lowest_mixture_of_other_formulas": [{"formula": "RuIr", "space_group": "Pmma", "share_of_atoms": 0.444, "formation_energy_eV_per_atom": -0.052, "structure_is_from": "our own calculations"}, {"formula": "Ru2Ir", "space_group": "Cmcm", "share_of_atoms": 0.333, "formation_energy_eV_per_atom": -0.057, "structure_is_from": "Alexandria"}, {"formula": "FeIr", "space_group": "Pm-3m", "share_of_atoms": 0.222, "formation_energy_eV_per_atom": -0.2, "structure_is_by_analogy": true}], "energy_above_that_mixture_meV_per_atom": 83}, "run_times": {"relaxation_and_ground_state": ["The learned potential PET-OMat, first guess at the structure, which DFT may not use (9 atoms): 10 s on 4 vCPUs (AMD EPYC).", "r²SCAN single point, 5 runs (9 atoms): from 6 s (81 k-points, spin-polarised) to 41 s (648 k-points, spin-polarised) on 4 vCPUs, summing to 95 s.", "r²SCAN single point, 6 runs (spin-polarised): from 12 s (18 atoms, 192 k-points, light settings) to 70 s (36 atoms, 216 k-points) on 16 vCPUs (AMD EPYC), summing to 2.9 min.", "r²SCAN relaxation, 6 runs (spin-polarised): from 9 s (9 atoms, 320 k-points, 6 steps) to 1.8 min (36 atoms, 216 k-points, 4 steps) on 16 vCPUs (AMD EPYC), summing to 4.7 min.", "r²SCAN single point with band energies (9 atoms, 648 k-points, bands at 159 k-points, spin-polarised): 17 s on 16 vCPUs (AMD EPYC).", "r²SCAN single point with density of states (9 atoms, 192 k-points, 1,536-point k-mesh for the density of states, spin-polarised): 11 s on 16 vCPUs (AMD EPYC).", "r²SCAN+SOC single point with density of states (9 atoms, 192 k-points, 1,536-point k-mesh for the density of states): 29 s on 16 vCPUs (AMD EPYC).", "Together these used 2.4 vCPU-hours."]}}